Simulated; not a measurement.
{"material": "amorphous SiO₂/largely crystalline HfO₂ with an oxide layer of Zr, at 3.6×10¹⁴ cations/cm²", "family": "thinner and thicker dipole layers between amorphous silica and largely crystalline hafnia", "design": {"dopant": "Zr", "codopant": null, "share": 50, "cations": 4}, "added_cations_1e14_per_cm2": {"Zr": 3.63}, "method": "Learned potentials made this structure. NEP89 quenched the two films, and PET-MAD relaxed them, and then, with every mass set to 25 u, melted the middle of the stack at 5000 K, held it at 3200 K for 4.5 ps, cooled it to 1400 K in 9 ps and then to 100 K, and relaxed it. r²SCAN at 500 eV (PAW, Γ point, dipole correction) then relaxed it for up to 12 steps, towards 0.12 eV/Å. Atoms tagged 0 stayed where the potentials put them, and those tagged 2 moved as one body. The undoped stacks' and crystalline oxides' values were calculated beforehand in the DFT code, with the same PAW files. A threshold shift is the vacuum step of a blank, which is the same stack with a layer of HfO₂, less this stack's. The blank's layer has as many cations as this one. What HSE06 adds to the blank is taken from a blank with eight. No cell was tested for whether bonds still join the silica to the hafnia.", "check_against_measurements": "At this dose the method failed its check. With La, Al and Y, mean shifts from the blank were 0.165 V off, where predicting no shift gives 0.166, though the three came out in the measured order. From the stack with no layer, which wasn't the check's zero, they were 0.05 V off. The measured values were interpolated or scaled from other doses, and the other elements and quantities are unchecked at this one. No measured shift was compared for Zr.", "limits": "There is no silicon channel, gate metal or fixed charge, and the layer was put at the interface by hand. The potentials have no explicit long-range electrostatics. PET-MAD's energies favour large dipoles more than r²SCAN's do, so it probably exaggerates differences between layers. The slab's free faces can set its gap. The melt's height is fixed by an assumed volume for each oxide, which the added thickness mostly repeats.", "note": "This is one small glass. Its step scatters from glass to glass by 0.6 to 1.2 V, depending on the layer, so only the mean of many is a prediction. A state's shares are as the DFT code divides it among the atoms, and another division would give other shares.", "zero_of_the_shifts": "The blank only adds HfO₂ to HfO₂, which should shift nothing, yet its vacuum step lies 0.21 ± 0.05 V from that of the stack with no layer, for an unknown cause. So the zero of these shifts is unsure by about that much, and those from the blank were mostly more negative than the measured ones. This layer's mean shift is negative from the blank and positive from the stack with no layer, so the calculation doesn't show which way it moves a threshold.", "threshold_shift_of_all_cells_V": {"mean": -0.005, "standard_error": 0.066, "cells": 126, "mean_from_the_stack_with_no_layer": 0.207}, "r2SCAN": {"vacuum_step_hafnia_less_silica_eV": -1.728, "slab_gap_eV": 4.418, "highest_filled_state_shares": {"Si": 0.03, "O": 0.94, "Hf": 0.02, "Zr": 0.01}, "lowest_empty_state_shares": {"Si": 0.0, "O": 0.4, "Hf": 0.57, "Zr": 0.04}, "threshold_shift_V": 0.372, "largest_force_left_eV_per_angstrom": 0.095, "dopants": {"Zr": {"effective_coordination_number": 5.22, "oxygen_bond_angstrom": 2.062, "share_of_its_oxygens_on_Si": 0.4, "share_of_its_oxygens_on_Hf": 0.75}}, "Si_O_Si_bridges": 44, "oxygens_on_one_Si": 9, "O_O_bonds": 0}, "structure_from_the_learned_potentials": {"cell_angstrom": [10.5, 10.5, 28.0], "elements": "Si Si O O O O Si Si O Si Si Si O O Si O O O O O Si Si Si O Si Si O O Si Si O Si O O O O O Si Si O O O O O O O O O O O Si O Si O O O Si O O O Si O O O O O O O O Si Si O O O O O O O O Hf Hf O Hf Hf O O Hf O O Hf Hf O O O Hf O O O O O O O Hf O O Hf Hf Hf Hf O O Hf Hf O O O Hf Hf O O O O O O Hf O O Hf Hf O O O O Hf O O Hf O O O Hf O Hf O O Zr Zr Zr O O Zr O O O O O", "tags": "010100010111011111010101011000001110111100011011101101011010000110011010122222112222222112211212121211111112222112212221112122121212211111221111111111111111", "positions_angstrom": [[0.085, 1.847, 6.353], [0.992, 8.08, 9.364], [5.733, 1.923, 9.015], [1.237, 2.767, 11.382], [9.48, 2.924, 5.721], [9.494, 8.159, 6.292], [8.336, 3.964, 6.348], [0.843, 9.38, 12.3], [6.788, 7.422, 6.063], [2.869, 2.919, 11.391], [6.876, 2.092, 10.182], [3.49, 0.218, 12.939], [6.843, 3.628, 5.774], [2.872, 6.846, 11.539], [4.076, 7.921, 11.418], [3.202, 4.275, 12.218], [5.239, 7.324, 12.358], [9.738, 9.661, 12.5], [8.656, 5.58, 6.244], [8.318, 7.479, 13.392], [0.212, 9.227, 6.644], [0.099, 3.918, 11.272], [4.4, 2.756, 8.62], [9.225, 3.805, 12.159], [8.275, 7.118, 6.724], [8.77, 7.002, 9.793], [1.11, 8.891, 10.783], [4.267, 8.167, 5.281], [3.259, 9.254, 6.032], [3.869, 7.798, 8.4], [1.657, 8.867, 5.92], [5.261, 3.991, 6.035], [3.242, 10.475, 14.605], [8.18, 5.765, 10.659], [1.234, 8.427, 13.56], [4.216, 2.88, 5.41], [3.576, 9.367, 11.968], [6.554, 0.34, 12.776], [8.5, 8.64, 12.295], [3.534, 3.163, 9.915], [1.594, 2.156, 5.804], [10.28, 0.24, 6.157], [2.362, 7.375, 8.828], [4.59, 7.999, 9.855], [1.576, 0.234, 12.878], [8.092, 7.309, 8.345], [8.352, 1.714, 9.592], [3.478, 1.614, 12.056], [6.876, 3.565, 10.879], [3.715, 9.208, 7.602], [7.835, 4.582, 11.732], [8.508, 8.285, 10.726], [5.203, 6.975, 5.96], [5.578, 6.1, 15.281], [8.313, 3.641, 7.929], [7.493, 0.818, 14.019], [6.868, 1.71, 15.2], [0.012, 2.103, 7.954], [10.37, 6.916, 9.508], [4.516, 6.73, 7.4], [3.172, 1.799, 6.08], [5.078, 5.465, 5.335], [3.427, 1.845, 7.692], [0.82, 5.305, 11.681], [10.061, 3.825, 9.759], [3.462, 0.288, 5.524], [4.916, 3.97, 7.647], [7.027, 9.31, 12.56], [6.691, 1.034, 11.357], [9.313, 2.744, 8.822], [2.274, 5.603, 12.377], [0.502, 9.185, 8.262], [2.385, 6.525, 16.633], [4.347, 4.266, 20.906], [1.87, 2.511, 22.664], [4.679, 6.016, 22.718], [9.929, 2.508, 22.718], [1.87, 6.013, 22.664], [4.489, 7.828, 17.478], [9.34, 6.052, 17.308], [3.236, 9.512, 21.191], [7.119, 9.514, 22.662], [5.824, 7.762, 22.292], [0.573, 4.258, 22.293], [4.347, 0.764, 20.907], [1.819, 7.763, 20.705], [0.572, 7.759, 22.292], [5.725, 9.78, 18.181], [5.097, 0.38, 13.313], [0.575, 0.759, 22.294], [8.487, 9.512, 21.19], [3.084, 2.531, 19.088], [5.563, 4.107, 16.884], [9.599, 0.76, 20.906], [6.347, 7.509, 13.908], [7.069, 7.759, 20.705], [3.299, 0.847, 17.098], [1.87, 9.511, 22.664], [0.61, 2.305, 18.665], [7.121, 6.014, 22.665], [0.036, 4.396, 17.525], [3.045, 9.525, 19.109], [6.898, 4.316, 18.594], [9.94, 6.214, 15.439], [7.874, 4.791, 16.836], [2.114, 7.872, 18.326], [1.738, 4.12, 18.589], [3.236, 6.015, 21.191], [5.822, 0.762, 22.293], [4.678, 9.512, 22.718], [7.117, 2.511, 22.662], [4.377, 9.632, 16.419], [9.452, 9.217, 17.48], [9.93, 6.01, 22.716], [1.819, 4.262, 20.708], [2.299, 8.998, 16.404], [8.486, 2.509, 21.192], [8.487, 6.01, 21.19], [4.676, 2.515, 22.719], [8.077, 9.466, 19.128], [3.074, 4.049, 17.08], [7.944, 7.738, 17.215], [9.597, 4.258, 20.907], [8.317, 2.633, 18.858], [3.236, 2.514, 21.19], [7.069, 0.761, 20.706], [5.79, 2.443, 18.838], [5.822, 4.263, 22.294], [9.669, 2.43, 17.183], [7.067, 4.263, 20.708], [8.285, 5.845, 19.124], [1.819, 0.764, 20.706], [9.598, 7.761, 20.904], [6.492, 7.915, 18.608], [8.642, 0.59, 17.261], [10.284, 9.068, 15.676], [7.054, 0.776, 18.543], [0.55, 1.368, 16.139], [4.348, 7.764, 20.904], [9.929, 9.509, 22.717], [1.885, 0.708, 18.606], [2.814, 5.979, 19.021], [4.286, 5.836, 16.997], [5.67, 5.984, 18.606], [7.153, 5.06, 13.144], [6.828, 4.456, 15.08], [1.115, 7.132, 15.144], [4.393, 2.497, 17.415], [5.631, 8.865, 15.121], [0.167, 7.421, 17.975], [1.249, 10.336, 15.066], [2.098, 5.9, 13.939], [8.113, 2.654, 15.702], [0.523, 9.816, 18.507], [6.002, 1.091, 16.468], [5.854, 2.83, 14.577]]}, "structure_after_r2SCAN": {"cell_angstrom": [10.5, 10.5, 28.0], "elements": "Si Si O O O O Si Si O Si Si Si O O Si O O O O O Si Si Si O Si Si O O Si Si O Si O O O O O Si Si O O O O O O O O O O O Si O Si O O O Si O O O Si O O O O O O O O Si Si O O O O O O O O Hf Hf O Hf Hf O O Hf O O Hf Hf O O O Hf O O O O O O O Hf O O Hf Hf Hf Hf O O Hf Hf O O O Hf Hf O O O O O O Hf O O Hf Hf O O O O Hf O O Hf O O O Hf O Hf O O Zr Zr Zr O O Zr O O O O O", "tags": "010100010111011111010101011000001110111100011011101101011010000110011010122222112222222112211212121211111112222112212221112122121212211111221111111111111111", "positions_angstrom": [[0.085, 1.847, 6.353], [0.983, 8.045, 9.319], [5.733, 1.923, 9.015], [1.266, 2.702, 11.409], [9.48, 2.924, 5.721], [9.494, 8.159, 6.292], [8.336, 3.964, 6.348], [0.887, 9.322, 12.242], [6.788, 7.422, 6.063], [2.902, 2.846, 11.379], [6.892, 2.06, 10.159], [3.576, 0.117, 12.85], [6.843, 3.628, 5.774], [2.936, 6.746, 11.444], [4.13, 7.831, 11.36], [3.261, 4.18, 12.224], [5.279, 7.217, 12.299], [9.799, 9.654, 12.486], [8.656, 5.58, 6.244], [8.454, 7.432, 13.332], [0.212, 9.227, 6.644], [0.138, 3.864, 11.283], [4.4, 2.756, 8.62], [9.257, 3.79, 12.166], [8.275, 7.118, 6.724], [8.826, 6.953, 9.743], [1.119, 8.824, 10.741], [4.267, 8.167, 5.281], [3.259, 9.254, 6.032], [3.869, 7.798, 8.4], [1.657, 8.867, 5.92], [5.261, 3.991, 6.035], [3.343, 10.314, 14.503], [8.212, 5.733, 10.612], [1.301, 8.341, 13.464], [4.216, 2.88, 5.41], [3.623, 9.277, 11.884], [6.623, 0.191, 12.666], [8.601, 8.595, 12.24], [3.526, 3.157, 9.904], [1.594, 2.156, 5.804], [10.28, 0.24, 6.157], [2.362, 7.375, 8.828], [4.648, 7.957, 9.814], [1.656, 0.158, 12.815], [8.092, 7.309, 8.345], [8.363, 1.693, 9.564], [3.542, 1.527, 11.994], [6.914, 3.521, 10.879], [3.715, 9.208, 7.602], [7.88, 4.56, 11.686], [8.688, 8.245, 10.68], [5.203, 6.975, 5.96], [5.696, 5.948, 15.185], [8.313, 3.641, 7.929], [7.61, 0.597, 13.901], [7.004, 1.534, 15.05], [0.012, 2.103, 7.954], [10.41, 6.828, 9.408], [4.516, 6.73, 7.4], [3.172, 1.799, 6.08], [5.078, 5.465, 5.335], [3.427, 1.845, 7.692], [0.884, 5.24, 11.677], [10.078, 3.792, 9.779], [3.462, 0.288, 5.524], [4.916, 3.97, 7.647], [7.07, 9.166, 12.394], [6.731, 0.954, 11.289], [9.313, 2.744, 8.822], [2.36, 5.529, 12.324], [0.502, 9.185, 8.262], [2.516, 6.362, 16.51], [4.471, 4.082, 20.737], [1.994, 2.327, 22.495], [4.803, 5.832, 22.549], [10.053, 2.324, 22.55], [1.994, 5.829, 22.496], [4.607, 7.65, 17.347], [9.463, 5.884, 17.136], [3.36, 9.328, 21.022], [7.243, 9.33, 22.494], [5.948, 7.578, 22.124], [0.697, 4.074, 22.125], [4.471, 0.58, 20.738], [1.943, 7.579, 20.536], [0.696, 7.575, 22.123], [5.86, 9.604, 18.014], [5.178, 0.259, 13.228], [0.699, 0.575, 22.125], [8.611, 9.328, 21.022], [3.206, 2.348, 18.922], [5.692, 3.924, 16.721], [9.723, 0.576, 20.737], [6.472, 7.329, 13.785], [7.193, 7.575, 20.536], [3.427, 0.676, 16.948], [1.994, 9.327, 22.495], [0.723, 2.137, 18.548], [7.245, 5.83, 22.496], [0.163, 4.234, 17.392], [3.179, 9.364, 18.94], [7.017, 4.139, 18.44], [10.07, 6.038, 15.28], [8.019, 4.591, 16.691], [2.245, 7.698, 18.189], [1.874, 3.947, 18.425], [3.36, 5.831, 21.022], [5.946, 0.578, 22.124], [4.802, 9.328, 22.549], [7.241, 2.327, 22.494], [4.49, 9.446, 16.284], [9.573, 9.052, 17.349], [10.054, 5.826, 22.547], [1.943, 4.078, 20.539], [2.4, 8.836, 16.286], [8.61, 2.325, 21.023], [8.611, 5.826, 21.022], [4.8, 2.331, 22.55], [8.188, 9.279, 18.965], [3.196, 3.863, 16.911], [8.076, 7.56, 17.049], [9.721, 4.074, 20.738], [8.436, 2.464, 18.718], [3.36, 2.33, 21.022], [7.193, 0.577, 20.538], [5.91, 2.265, 18.682], [5.946, 4.079, 22.126], [9.789, 2.287, 17.069], [7.191, 4.079, 20.539], [8.408, 5.675, 18.96], [1.943, 0.58, 20.537], [9.722, 7.577, 20.735], [6.619, 7.728, 18.44], [8.781, 0.434, 17.14], [10.393, 8.947, 15.552], [7.171, 0.601, 18.385], [0.705, 1.216, 16.085], [4.472, 7.58, 20.735], [10.053, 9.325, 22.549], [1.986, 0.531, 18.431], [2.943, 5.786, 18.875], [4.406, 5.669, 16.834], [5.801, 5.802, 18.437], [7.189, 5.091, 13.078], [6.933, 4.281, 14.971], [1.214, 7.044, 15.072], [4.512, 2.319, 17.252], [5.753, 8.689, 15.0], [0.306, 7.253, 17.76], [1.358, 10.216, 14.951], [2.253, 5.866, 13.879], [8.239, 2.479, 15.557], [0.638, 9.617, 18.404], [6.128, 0.943, 16.319], [6.023, 2.656, 14.374]]}, "run_times": ["melt and quench of 2 cells with the learned potential PET-MAD, 64 runs (156 atoms): 1,876 to 5,556 s each on 4 vCPUs (AMD EPYC, Intel Xeon).", "r²SCAN relaxation, 128 runs (156 atoms): 100 to 693 s each on 16 vCPUs (AMD EPYC, Intel Xeon).", "HSE06 single point, 4 runs (156 atoms): 367 to 879 s each on 16 vCPUs (AMD EPYC, Intel Xeon)."]}